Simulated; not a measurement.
{"material": "amorphous Al₀.₆Si₀.₄O₀.₃₈N₀.₈₈ on GaSb", "family": "amorphous insulators on silicon, germanium and other cubic channels", "design": {"channel": "GaSb", "host": "Al", "guest": "Si", "share": 0.4, "nitrogen": 0.7}, "what": "one cell of amorphous Al₀.₆Si₀.₄O₀.₃₈N₀.₈₈", "formula": "Al35N51O22Si23", "method": "Quenched from the melt with the learned potential PET-MAD, which also gave the vibrations, and relaxed with its cell in r²SCAN (our DFT code). The gap with vibrations is from one snapshot, so its difference from the gap at rest is noisy. A gap is at Γ. It passes over one filled level for every 20 anions, and up to as many empty ones that are spread over fewer than ten atoms. The optical permittivity is from r²SCAN in VASP.", "check_against_measurements": {"summary": "This method failed its check, against internal photoemission from one group on 12 channels and photoemission from seven groups on silicon. Between channels, a change in the insulator's conduction edge over the channel's valence edge was 0.68 eV off (root mean square), where 0.5 was allowed and predicting no change gives 0.70. A change of insulator was 0.69 eV off for electrons, against 0.64, and 0.87 for holes, against 0.92. Without silica, both were about twice as far off as predicting no change. Against internal photoemission, the conduction edges of insulators other than silica lay 0.5 eV too low on silicon, on average, and 0.5 eV too high on germanium. Barriers for holes were 0.7 eV too high on average, and Al₂O₃'s and HfO₂'s on silicon 0.9 to 2.3 eV too high. Nine of the alloy channels weren't compared, SiGe among them. The channel's gap, which the barrier for electrons subtracts, is unchecked, as are the density, the permittivity and the bonds.", "properties": {}}, "caveats": ["By our own rule, a cell is partly crystallised if its cations' strongest Bragg peak is over half a perfect crystal's. Glassy ones have 0.15 to 0.4 of it, and some lie between.", "The hybrid's gaps of these glasses can miss those of real films by about 2 eV either way. Silica's is 9.9 eV against a measured 8.9 (Afanas'ev and Stesmans, 2000)."], "quench_ps": 13.8, "partly_crystallised": false, "density_g_cm3": 2.801, "optical_permittivity_zz": 3.551, "gap_ev": {"r2scan": 3.174, "hse06": 4.034, "dielectric_dependent_pbe0": 5.049, "dielectric_dependent_pbe0_with_vibrations": 4.896}, "cations": {"Al": {"anions_around": 4.143, "median_bond_angstrom": 1.855}, "Si": {"anions_around": 3.957, "median_bond_angstrom": 1.726}}, "largest_force_left_ev_angstrom": 0.055, "structure_from_learned_potential": {"lattice_angstrom": [[11.667, 0.0, 0.0], [0.0, 11.667, 0.0], [0.0, 0.0, 11.667]], "sites_fractional": [["N", 0.4694, 0.5342, 0.6978], ["Si", 0.1044, 0.5766, 0.7983], ["O", 0.5891, 0.7066, 0.5934], ["O", 0.9385, 0.8071, 0.2898], ["Si", 0.6004, 0.8819, 0.3242], ["N", 0.4684, 0.2562, 0.6953], ["Al", 0.2566, 0.7458, 0.5234], ["N", 0.5657, 0.8026, 0.2069], ["Al", 0.1872, 0.9524, 0.3807], ["N", 0.0898, 0.421, 0.4843], ["N", 0.7504, 0.7566, 0.0185], ["Si", 0.8367, 0.5227, 0.2028], ["N", 0.0827, 0.0486, 0.9159], ["N", 0.2916, 0.3673, 0.6935], ["Al", 0.4713, 0.7987, 0.5472], ["Si", 0.9646, 0.2391, 0.666], ["N", 0.9998, 0.3616, 0.0668], ["O", 0.2245, 0.6028, 0.4749], ["N", 0.2656, 0.2747, 0.2947], ["Al", 0.8003, 0.2688, 0.81], ["N", 0.8251, 0.3891, 0.9006], ["Al", 0.8778, 0.6676, 0.9676], ["N", 0.8281, 0.9588, 0.1191], ["Si", 0.131, 0.0523, 0.0569], ["N", 0.609, 0.308, 0.3206], ["N", 0.8454, 0.3917, 0.4151], ["Si", 0.6111, 0.9769, 0.5718], ["Al", 0.0361, 0.8718, 0.9513], ["Al", 0.9511, 0.866, 0.1525], ["N", 0.4794, 0.153, 0.9407], ["O", 0.5057, 0.9364, 0.6617], ["Al", 0.1377, 0.3908, 0.9925], ["O", 0.1592, 0.8384, 0.8693], ["Al", 0.3239, 0.3911, 0.2126], ["Al", 0.1478, 0.408, 0.6262], ["Si", 0.0536, 0.427, 0.1928], ["N", 0.6355, 0.3688, 0.5604], ["O", 0.781, 0.7303, 0.7256], ["Al", 0.9487, 0.0998, 0.4064], ["Al", 0.9392, 0.2201, 0.143], ["N", 0.9753, 0.2126, 0.5167], ["Si", 0.758, 0.0475, 0.216], ["Al", 0.9285, 0.4586, 0.8064], ["Al", 0.4546, 0.8036, 0.0704], ["O", 0.9728, 0.838, 0.6643], ["Si", 0.3628, 0.2636, 0.5951], ["N", 0.8867, 0.9304, 0.8867], ["N", 0.2454, 0.2864, 0.9355], ["N", 0.7303, 0.9117, 0.6234], ["Al", 0.3683, 0.0427, 0.9539], ["N", 0.7298, 0.9486, 0.3247], ["N", 0.2831, 0.9245, 0.2681], ["O", 0.079, 0.1486, 0.1434], ["O", 0.3171, 0.9954, 0.8192], ["Al", 0.7874, 0.4106, 0.5602], ["N", 0.9075, 0.1561, 0.7723], ["Al", 0.1648, 0.9824, 0.7908], ["Si", 0.7748, 0.9016, 0.9932], ["Al", 0.5761, 0.0544, 0.0298], ["Si", 0.0464, 0.9097, 0.574], ["Al", 0.7693, 0.303, 0.3021], ["Al", 0.5866, 0.5451, 0.5867], ["Al", 0.698, 0.7245, 0.1658], ["N", 0.1601, 0.6939, 0.245], ["N", 0.6625, 0.2158, 0.7827], ["Si", 0.5399, 0.2134, 0.2311], ["Al", 0.21, 0.8238, 0.1768], ["O", 0.9752, 0.7608, 0.0384], ["O", 0.2688, 0.0788, 0.0652], ["O", 0.441, 0.3047, 0.1372], ["N", 0.4235, 0.3128, 0.469], ["Si", 0.7189, 0.7652, 0.6075], ["Al", 0.4051, 0.8802, 0.7584], ["N", 0.3477, 0.7727, 0.6529], ["N", 0.977, 0.5405, 0.2321], ["N", 0.1118, 0.2575, 0.6869], ["Si", 0.5516, 0.373, 0.4391], ["Al", 0.3872, 0.657, 0.7576], ["Al", 0.3969, 0.2878, 0.9896], ["Si", 0.2538, 0.6067, 0.1786], ["N", 0.1919, 0.4646, 0.1289], ["N", 0.4197, 0.7721, 0.8784], ["N", 0.8803, 0.363, 0.6807], ["O", 0.6228, 0.1111, 0.5482], ["Si", 0.0854, 0.5665, 0.5105], ["O", 0.2375, 0.6221, 0.8398], ["O", 0.778, 0.7528, 0.4752], ["Al", 0.377, 0.5834, 0.3991], ["N", 0.9763, 0.6349, 0.4511], ["Al", 0.8203, 0.6085, 0.429], ["N", 0.8509, 0.1507, 0.2759], ["N", 0.1105, 0.0169, 0.6491], ["Si", 0.1931, 0.3126, 0.8018], ["Si", 0.984, 0.3432, 0.4257], ["N", 0.2899, 0.162, 0.5204], ["O", 0.8926, 0.1553, 0.0051], ["Si", 0.5332, 0.2399, 0.8341], ["N", 0.3061, 0.7237, 0.0828], ["Al", 0.2709, 0.7442, 0.9277], ["O", 0.9369, 0.961, 0.4774], ["N", 0.0254, 0.3112, 0.2841], ["Al", 0.6145, 0.2302, 0.6338], ["N", 0.1064, 0.5596, 0.6556], ["N", 0.4757, 0.3703, 0.8821], ["Al", 0.1373, 0.1393, 0.5522], ["Si", 0.8596, 0.4052, 0.0341], ["O", 0.8403, 0.5485, 0.0567], ["N", 0.1071, 0.0854, 0.3848], ["N", 0.0963, 0.9184, 0.1029], ["N", 0.1005, 0.4281, 0.8396], ["N", 0.7575, 0.6205, 0.2721], ["O", 0.6666, 0.9734, 0.9474], ["O", 0.3901, 0.7265, 0.4403], ["N", 0.3583, 0.5376, 0.2546], ["Al", 0.3715, 0.0225, 0.195], ["Al", 0.8438, 0.8673, 0.4004], ["N", 0.8007, 0.3782, 0.1667], ["Al", 0.1361, 0.1989, 0.2806], ["Al", 0.8451, 0.8713, 0.7355], ["O", 0.5139, 0.5166, 0.4473], ["Al", 0.0221, 0.6728, 0.3068], ["N", 0.5492, 0.9002, 0.4557], ["N", 0.44, 0.1272, 0.2962], ["N", 0.6369, 0.1228, 0.1601], ["Si", 0.4307, 0.4058, 0.7494], ["O", 0.7433, 0.5576, 0.5547], ["N", 0.448, 0.9605, 0.0646], ["Si", 0.9375, 0.0826, 0.8935], ["N", 0.1455, 0.8474, 0.4859], ["Si", 0.3524, 0.209, 0.3887], ["N", 0.9719, 0.6081, 0.8535]]}, "structure_after_r2scan": {"lattice_angstrom": [[11.754, 0.234, -0.277], [0.234, 11.799, -0.015], [-0.277, -0.015, 11.367]], "sites_fractional": [["N", 0.477, 0.5336, 0.7052], ["Si", 0.1055, 0.5778, 0.8], ["O", 0.5932, 0.7047, 0.5972], ["O", 0.9331, 0.8066, 0.2863], ["Si", 0.6014, 0.883, 0.3213], ["N", 0.4794, 0.265, 0.6952], ["Al", 0.2585, 0.7428, 0.5226], ["N", 0.5684, 0.801, 0.2023], ["Al", 0.191, 0.9551, 0.3849], ["N", 0.088, 0.4218, 0.4831], ["N", 0.7577, 0.764, 0.0179], ["Si", 0.8363, 0.5192, 0.2019], ["N", 0.0767, 0.0453, 0.9142], ["N", 0.2968, 0.369, 0.6959], ["Al", 0.4722, 0.7987, 0.5475], ["Si", 0.9668, 0.2386, 0.6641], ["N", 0.9979, 0.3632, 0.0552], ["O", 0.2294, 0.5999, 0.4773], ["N", 0.2624, 0.269, 0.2906], ["Al", 0.8004, 0.2444, 0.8555], ["N", 0.8195, 0.3922, 0.8843], ["Al", 0.8817, 0.6709, 0.9704], ["N", 0.8315, 0.97, 0.1146], ["Si", 0.125, 0.0508, 0.0602], ["N", 0.6099, 0.3051, 0.3218], ["N", 0.844, 0.4011, 0.404], ["Si", 0.606, 0.9731, 0.5757], ["Al", 0.0371, 0.8725, 0.9513], ["Al", 0.9523, 0.8706, 0.152], ["N", 0.4711, 0.1514, 0.9402], ["O", 0.5034, 0.9292, 0.6637], ["Al", 0.1361, 0.3853, 0.9864], ["O", 0.1588, 0.8391, 0.8697], ["Al", 0.3185, 0.3872, 0.2162], ["Al", 0.0845, 0.412, 0.6424], ["Si", 0.0541, 0.4277, 0.1857], ["N", 0.6499, 0.3612, 0.5671], ["O", 0.7965, 0.7261, 0.7237], ["Al", 0.9505, 0.102, 0.4042], ["Al", 0.9319, 0.233, 0.1457], ["N", 0.9712, 0.2181, 0.511], ["Si", 0.7569, 0.051, 0.2146], ["Al", 0.9281, 0.4616, 0.8063], ["Al", 0.452, 0.804, 0.0681], ["O", 0.9805, 0.8463, 0.6657], ["Si", 0.365, 0.2729, 0.5959], ["N", 0.8841, 0.9331, 0.8829], ["N", 0.247, 0.2828, 0.935], ["N", 0.7278, 0.9059, 0.6259], ["Al", 0.3593, 0.05, 0.957], ["N", 0.727, 0.9496, 0.3207], ["N", 0.2869, 0.9238, 0.2744], ["O", 0.0666, 0.1488, 0.14], ["O", 0.3134, 0.9924, 0.8206], ["Al", 0.7952, 0.4119, 0.5561], ["N", 0.901, 0.1589, 0.761], ["Al", 0.1631, 0.9795, 0.7904], ["Si", 0.7736, 0.9061, 0.9898], ["Al", 0.5685, 0.0489, 0.0294], ["Si", 0.0492, 0.9127, 0.5708], ["Al", 0.7646, 0.3056, 0.2965], ["Al", 0.5925, 0.5454, 0.594], ["Al", 0.7008, 0.7254, 0.1606], ["N", 0.1566, 0.6934, 0.2437], ["N", 0.6644, 0.2061, 0.8043], ["Si", 0.5372, 0.2108, 0.2329], ["Al", 0.2119, 0.8217, 0.1835], ["O", 0.9796, 0.7649, 0.0374], ["O", 0.2602, 0.0774, 0.0699], ["O", 0.439, 0.3021, 0.144], ["N", 0.4275, 0.3135, 0.467], ["Si", 0.7214, 0.7612, 0.606], ["Al", 0.4064, 0.8783, 0.7638], ["N", 0.3517, 0.7715, 0.656], ["N", 0.977, 0.5406, 0.2239], ["N", 0.1154, 0.2511, 0.6881], ["Si", 0.5559, 0.3683, 0.4447], ["Al", 0.3949, 0.6569, 0.7631], ["Al", 0.3963, 0.2885, 0.9916], ["Si", 0.2512, 0.6057, 0.1787], ["N", 0.1876, 0.4635, 0.1255], ["N", 0.4199, 0.7695, 0.889], ["N", 0.9187, 0.3822, 0.6645], ["O", 0.6151, 0.1065, 0.5597], ["Si", 0.0929, 0.566, 0.507], ["O", 0.2382, 0.6203, 0.8444], ["O", 0.7776, 0.7524, 0.4719], ["Al", 0.3774, 0.5786, 0.405], ["N", 0.9789, 0.6368, 0.4464], ["Al", 0.8238, 0.6077, 0.428], ["N", 0.8479, 0.1549, 0.2742], ["N", 0.1131, 0.0192, 0.6442], ["Si", 0.2039, 0.3147, 0.7933], ["Si", 0.983, 0.3474, 0.4204], ["N", 0.2954, 0.1678, 0.5231], ["O", 0.8766, 0.1652, 0.9826], ["Si", 0.533, 0.2383, 0.8417], ["N", 0.3061, 0.7231, 0.0891], ["Al", 0.2701, 0.742, 0.93], ["O", 0.9369, 0.9636, 0.4723], ["N", 0.023, 0.313, 0.2775], ["Al", 0.6251, 0.2264, 0.6458], ["N", 0.1, 0.5686, 0.6551], ["N", 0.4783, 0.3692, 0.8929], ["Al", 0.1449, 0.1438, 0.5546], ["Si", 0.8568, 0.4124, 0.0227], ["O", 0.8308, 0.5506, 0.0501], ["N", 0.1083, 0.0879, 0.3865], ["N", 0.0947, 0.9201, 0.1079], ["N", 0.1038, 0.4278, 0.8293], ["N", 0.7574, 0.6177, 0.2687], ["O", 0.6586, 0.9715, 0.9431], ["O", 0.3897, 0.722, 0.441], ["N", 0.3548, 0.5307, 0.258], ["Al", 0.3703, 0.02, 0.1999], ["Al", 0.8434, 0.8658, 0.4003], ["N", 0.8045, 0.3751, 0.1565], ["Al", 0.1338, 0.1984, 0.2799], ["Al", 0.8504, 0.8674, 0.7313], ["O", 0.5173, 0.5111, 0.4538], ["Al", 0.0194, 0.6723, 0.3007], ["N", 0.5483, 0.897, 0.4538], ["N", 0.4441, 0.1244, 0.2991], ["N", 0.633, 0.1239, 0.1574], ["Si", 0.4346, 0.408, 0.7543], ["O", 0.745, 0.5565, 0.5534], ["N", 0.4439, 0.9615, 0.0665], ["Si", 0.9341, 0.0769, 0.8813], ["N", 0.1463, 0.8474, 0.4833], ["Si", 0.3562, 0.2072, 0.3897], ["N", 0.9763, 0.6024, 0.8637]]}, "run_times": ["r²SCAN and HSE06 on the channel's crystal in our DFT code (8 atoms): 64 s on 16 vCPUs (AMD EPYC).", "melt, quench and vibrations of the glass with PET-MAD, 6 runs (131 atoms): 1,250 to 4,583 s each on 4 vCPUs (AMD EPYC, Intel Xeon).", "r²SCAN relaxation of the glass in our DFT code, 6 runs (131 atoms): 103 to 404 s each on 16 vCPUs (AMD EPYC, Intel Xeon).", "levels of the glass in our DFT code, once with HSE06 and twice with dielectric-dependent PBE0, 6 runs (131 atoms): 139 to 274 s each on 16 vCPUs (AMD EPYC).", "melt and quench of the insulator on the channel with PET-MAD, 10 runs (300 atoms): 1,327 to 4,661 s each on 16 vCPUs (AMD EPYC).", "r²SCAN relaxation of the stack in our DFT code, 10 runs (300 atoms): 220 to 861 s each on 16 vCPUs (AMD EPYC, Intel Xeon)."]}